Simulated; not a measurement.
{"formula": "ScAgGaSn", "space_group": "Pmmm", "property": "electric field gradients and quadrupole couplings", "method": {"name": "r²SCAN", "program": "dft", "known_error": "In our tests on 74 crystals, 83 quadrupole couplings of various elements lay typically 10% from the measured ones, and within 25% four times in five, though small ones can be far off."}, "notes": ["The gradients are for atoms at rest. Vzz is the tensor's principal value of largest size. A coupling is the size of eQVzz/h, for the isotope's tabulated quadrupole moment Q (Stone, IAEA, INDC(NDS)-0833, 2021).", "Spin–orbit coupling is left out, which can move the gradients at and beside Sn. In our tests it moved some heavy elements' by next to nothing, and Bi's in Bi₂Se₃ by over half.", "The remaining notes are on the crystal's structure and ground state.", "r²SCAN puts grey tin, the reference for Sn, about 0.1 eV per atom too far below white tin, the metal (against the real difference in Mehl et al., arXiv:2010.07168). So a metal's formation energy can be about 0.1 eV too high for each Sn atom, as our fit to measured intermetallics also finds, with a wide scatter. That changes its energy above the hull only where elemental Sn is a competing phase."], "caution": "Some of these results are doubtful; see the notes after them.", "structure": {"cell": {"a": 4.164, "b": 4.32, "c": 4.32}, "sites": [["Sc", "1a", 0, 0, 0], ["Ag", "1g", 0, 0.5, 0.5], ["Ga", "1d", 0.5, 0, 0.5], ["Sn", "1f", 0.5, 0.5, 0]], "relaxed_in": "r²SCAN", "starting_structure": "a calculated one from the Alexandria database"}, "values": {"sites": {"Sc": {"Vzz_1e21_V_per_m2": -0.18, "asymmetry": 0.56, "isotope": "45Sc", "quadrupole_coupling_size_MHz": 0.983, "highest_NQR_line_MHz": 0.204}, "Ag": {"Vzz_1e21_V_per_m2": 1.92, "asymmetry": 0.36}, "Ga": {"Vzz_1e21_V_per_m2": 6.71, "asymmetry": 0.56, "Vzz_axis": "along b", "isotope": "69Ga", "quadrupole_coupling_size_MHz": 27.8, "highest_NQR_line_MHz": 14.6}, "Sn": {"Vzz_1e21_V_per_m2": 18.3, "asymmetry": 0.42}}}, "ground_state": {"method": "r²SCAN", "program": "dft", "energy_above_hull_meV_per_atom": 48, "magnetic_order": "none"}, "notes_on_the_results": {"notes": ["By Löwdin's projections, Ga's p orbital along the axis of Vzz holds 0.67 electrons, and the two across it 0.87 each on average. These counts move charge from anions to cations, so they compare only between sites with like neighbours, and to about 0.03 electron. In our tests an imbalance of under 0.2 electron followed the gradient poorly.", "At Sc, Ag and Sn, a coarser mesh of k-points may change the gradient by up to a quarter, or by 0.04 × 10²¹ V/m² where it is small."]}, "run_times": {"this_property": ["r²SCAN single point with electric field gradients, 2 runs (4 atoms): 16 s (5,096 k-points) and 25 s (12,920 k-points) on 16 vCPUs (AMD EPYC).", "r²SCAN single point (4 atoms, 2,662 k-points): 32 s on 4 vCPUs (AMD EPYC).", "Together these used 13 vCPU-minutes."]}}